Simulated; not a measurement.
{"series": "Zr(N(CH3)2)3(Cp)* + H* → Zr(N(CH3)2)3* + CpH* (CpH is cyclopentadiene, C5H6) (Cp is cyclopentadienyl, C5H5), on the clean faces of conductors", "what_changes": "the face", "about": "These values are gathered from the members' own records, and the series may have further members that aren't given here. A pair of members is compared in the methods that have both. The methods disagree on it if two put it in opposite orders, each by more than any stated margin, and it's otherwise too close to tell if one is within that margin. Signs are counted likewise. A percentage is null where the mean size is within the margin. Agreement between methods doesn't show that they're right.", "quantities": [{"quantity": "the reaction's energy, in eV", "methods_and_checks": ["Plane-wave PAW DFT. rev-vdW-DF2 made the structures and vibrations, from starts that learned potentials proposed, and r²SCAN+rVV10, optB88-vdW and RPBE are single points on those structures. optB88-vdW is close kin to rev-vdW-DF2, so their agreement shows little, and RPBE has no dispersion, so it binds large fragments too weakly. A star marks what is adsorbed. Each fragment is alone in its cell on a clean face, where a film that grows is crowded and rough. Energies are electronic, with no zero-point energy unless they say so. Against 9 binding energies of H, O and small molecules on Ru, Rh and Ir, derived from measurements, the mean absolute error was 0.33 eV (29% of the mean size) in rev-vdW-DF2, 0.49 (43%) in r²SCAN+rVV10, 0.33 (29%) in optB88-vdW and 0.29 (25%) in RPBE. In rev-vdW-DF2, all of them were too strong. RPBE's error is mostly that of NH₃ and two alkanes, which it binds too weakly or not at all. In rev-vdW-DF2, 7 differences between them of over 0.2 eV (0.61 on average) were 25% off, and 100% had the right sign. So rev-vdW-DF2 missed our pass mark (0.2 eV and 25%, with differences under 50% off and 85% right in sign). Trends between faces are barely tested. No measured case had a halogen, a precursor or a large ligand, or was on Mo or a compound. In all 26 whole reactions that were checked against tabulated enthalpies (of metal halides, carbonyls and RuO₄), all four methods put the way from the gaseous precursor to the film too far uphill, by a mean 1.6 to 1.9 eV a molecule (47% to 57% of the mean size). Their spread doesn't show this error, and how it's shared among the steps is unknown."], "members": [{"member": "D0₂₃-ZrAl₃(110)", "note": "Zr(N(CH3)2)3(Cp)* is taken as it lands from the gas, with no full bond from its Zr to the slab. A form with one may be much lower, and may be the one in which it lands on another face.", "rev-vdW-DF2": -0.5, "r²SCAN+rVV10": -0.4, "optB88-vdW": -0.45, "RPBE": -0.67}, {"member": "ZrSi₂(021)", "note": "Zr(N(CH3)2)3(Cp)* is taken as it lands from the gas, with no full bond from its Zr to the slab. A form with one may be much lower, and may be the one in which it lands on another face.", "rev-vdW-DF2": -0.59, "r²SCAN+rVV10": -0.66, "optB88-vdW": -0.41, "RPBE": 0.08}]}, {"quantity": "the barrier, as the rise from the reactants to the highest of them, the top and the products, in eV"}]}